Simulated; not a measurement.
{"formula": "Rb2SrPuO4", "space_group": "P2/m", "property": "electric field gradients and quadrupole couplings", "method": {"name": "r²SCAN+U (U = 1 eV on Pu)", "program": "dft", "known_error": "In our tests on 74 crystals, none a known magnet or with a U, 83 quadrupole couplings lay typically 10% from the measured ones, but small ones can be far off, and in four salts with nearly degenerate d orbitals Fe's Mössbauer splittings were mostly 1.6 to 3 times too large."}, "notes": ["The gradients are for atoms at rest. Vzz is the tensor's principal value of largest size. A coupling is the size of eQVzz/h, for the isotope's tabulated quadrupole moment Q (Stone, IAEA, INDC(NDS)-0833, 2021). A site's number counts its element's sites in the structure's order.", "Spin–orbit coupling is left out, which can move the gradients at and beside Pu. In our tests it moved some heavy elements' by next to nothing, and Bi's in Bi₂Se₃ by over half.", "The gradients are those of the magnetic state, whose order, uneven filling of the orbitals or slight distortion can give a site a gradient or an asymmetry that the structure's symmetry forbids. Where it makes a site's atoms differ, the largest is given. An NQR line leaves out the hyperfine field of that order, which would split it.", "The remaining notes are on the crystal's structure and ground state.", "With spin–orbit coupling a gap in r²SCAN+U is usually too narrow, so it needn't be nearer the real one than the gap without.", "r²SCAN+U can choose the wrong magnetic order, or give one to a crystal that really has none."], "caution": "The crystal's structure or ground state is in some doubt; see the notes after the results.", "values": {"sites": {"Rb1": {"Vzz_1e21_V_per_m2": -8.04, "asymmetry": 0.02, "Vzz_axis": "at 39° to its shortest bond (to O)", "isotope": "87Rb", "quadrupole_coupling_size_MHz": 26.0, "highest_NQR_line_MHz": 13.0}, "Rb2": {"Vzz_1e21_V_per_m2": -13.2, "asymmetry": 0.38, "Vzz_axis": "at 37° to its shortest bond (to O)", "isotope": "87Rb", "quadrupole_coupling_size_MHz": 42.6, "highest_NQR_line_MHz": 21.8}, "Sr": {"Vzz_1e21_V_per_m2": 10.5, "asymmetry": 0.61, "isotope": "87Sr", "quadrupole_coupling_size_MHz": 77.6, "highest_NQR_line_MHz": 12.5}, "Pu": {"Vzz_1e21_V_per_m2": null}, "O1": {"Vzz_1e21_V_per_m2": 1.62, "asymmetry": 0.23, "isotope": "17O", "quadrupole_coupling_size_MHz": 1.0, "highest_NQR_line_MHz": 0.297}, "O2": {"Vzz_1e21_V_per_m2": -2.48, "asymmetry": 0.24, "isotope": "17O", "quadrupole_coupling_size_MHz": 1.53, "highest_NQR_line_MHz": 0.455}}}, "structure": {"cell": {"a": 6.3, "b": 3.632, "c": 6.838, "beta": 108.2}, "sites": [["Rb", "1a", 0, 0, 0], ["Rb", "1e", 0.5, 0.5, 0], ["Sr", "1f", 0, 0.5, 0.5], ["Pu", "1g", 0.5, 0, 0.5], ["O", "2m", 0.2668, 0, 0.6781], ["O", "2n", 0.2946, 0.5, 0.318]], "relaxed_in": "r²SCAN+U (U = 1 eV on Pu)", "starting_structure": "a calculated one from the Alexandria database"}, "ground_state": {"method": "r²SCAN+U", "program": "dft", "energy_above_hull_meV_per_atom": 0, "magnetic_order": "antiferromagnetic"}, "notes_on_the_results": {"notes": ["In 10²¹ V/m², Vzz comes out as +46.3 (asymmetry 0.09) at Pu. That isn't given as a value, since the f shell may be partly filled, and this calculation can't be relied on for which of its orbitals are filled.", "The remaining notes are on the crystal's structure and ground state.", "The ground state's moments on plutonium are the spins alone, without the orbital moments that spin–orbit coupling brings. The real moments on plutonium, and their order, may be quite different, or they may vanish.", "The electrons with a U may settle in several states, and this is the lowest that a search found in this cell."]}, "run_times": {"this_property": ["r²SCAN+U single point with electric field gradients (16 atoms, 135 k-points, spin-polarised): 21 s on 16 vCPUs (Intel Xeon)."]}}